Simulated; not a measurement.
{"formula": "InBr", "space_group": "Cmcm", "property": "the electronic and static permittivities, Born charges and optical vibrations at Γ", "method": {"name": "the dielectric response, starting from the crystal as relaxed in revPBE+D3", "program": "our DFT code", "run_in": "revPBE+D3", "as_run": ["Our DFT code calculated the response to a field and the vibrations at Γ by perturbation theory in revPBE+D3, for the relaxed crystal."], "by_quantity": ["birefringence: revPBE+D3, of the electrons alone, at long wavelengths; in size", "refractive index: revPBE+D3, of the electrons alone, at long wavelengths"], "in_general": "Perturbation theory gives the electronic permittivity and, except in most magnets, the Born charges. Where it can't take the ground state's functional, another stands in. Harmonic vibrations give the ions' part. Against measurements, r²SCAN's electronic permittivity was typically 5% off (HSE06's 2%), at worst 31% high or 66% low, and the top frequency 3%. Across 120 crystals, r²SCAN's static permittivity was typically 4% off below 20, and 21% above. Our DFT code gives the electrons' response and force constants. A repeat uses VASP. Our own scripts take slopes where runs give only forces or Berry phases, impose symmetry and sum rules, find the modes, and apply Gonze and Lee's formulas.", "caveats": ["In our tests r²SCAN's ε∞ was 7% above measurement in GaAs, but 29% in Cu₂O, whose band edge has d states."]}, "notes": ["Our DFT code calculated the response to a field and the vibrations at Γ by perturbation theory in revPBE+D3, for the relaxed crystal."], "caution": "Some of these results are doubtful; see the notes after them.", "values": {"electronic_permittivity": 7.73, "static_permittivity": 34.7, "refractive_index": 2.78, "birefringence": 0.344, "lowest_optical_vibration_at_Γ_in_cm⁻¹": 25, "highest_vibration_at_Γ_without_the_longitudinal_shift_in_cm⁻¹": 100, "highest_vibration_at_Γ_with_the_longitudinal_shift_in_cm⁻¹": 133}, "structure": {"cell": {"a": 4.508, "b": 12.216, "c": 4.582}, "sites": [["In", "4c", 0, 0.1043, 0.25], ["Br", "4c", 0, 0.3516, 0.25]], "relaxed_in": "revPBE+D3", "starting_structure": "a measured one from the Crystallography Open Database"}, "notes_on_the_results": {"notes": ["Electronic permittivity ε∞, with the ions held: 6.77 along a, 7.74 along b and 8.67 along c, with a mean of 7.73. Well below the gap and above the vibrations, the mean gives a refractive index of 2.780, and the birefringence is 0.344. In revPBE+D3, whose gaps are usually too narrow, the least direct gap is only 1.23 eV, so the index and the figures that follow from it may be too large. In our tests r²SCAN's ε∞ was 7% above measurement in GaAs, but 29% in Cu₂O, whose band edge has d states.", "Born charges in e, as means over directions: In +2.34, Br −2.34.", "Static permittivity, with the ions free and the cell held: 27.4 along a, 28.1 along b and 48.7 along c, with a mean of 34.7. Of the 27.0 that the ions add to the mean, 13.3 comes from the vibration at 48 cm⁻¹ (kinetic energy 59% Br and 41% In), 6.88 from that at 62 cm⁻¹ (59% Br and 41% In) and 6.79 from that at 70 cm⁻¹ (59% Br and 41% In). The polar vibrations' mean frequency, weighted by what each adds and taken over inverse squares, is 55 cm⁻¹.", "Optical vibrations at Γ, without the longitudinal shift, in cm⁻¹: 25, 48*, 52, 62*, 69, 70*, 78, 78, 100. Those marked * are infrared-active. The lowest one's kinetic energy is 95% In, and the highest one's 50% Br and 50% In. With the field that a long polar wave brings, the highest frequency in any direction is 133 cm⁻¹, and that vibration's kinetic energy is 59% Br and 41% In."], "on_the_method": {"caveats": ["In revPBE+D3, whose gaps are usually too narrow, the least direct gap is only 1.23 eV, so the index and the figures that follow from it may be too large."]}}, "run_times": {"this_calculation": ["Our DFT code, revPBE+D3 DFPT Γ-point phonons, permittivity and Born charges with their ground state (4 atoms, 200 k-points, 1,200-point k-mesh for the field's response in a reduced basis): 4.4 min on 4 vCPUs (Intel Xeon)."]}}